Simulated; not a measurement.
{"formula": "ZrCu", "space_group": "P2_1/m", "property": "plasma frequency and Fermi velocity", "method": {"name": "r²SCAN", "program": "The DFT code and BoltzTraP2 26.3.1", "known_error": "In our tests on 28 metals, its plasma frequencies missed the measured ones by 13% in the median and were mostly too high, most of all in the magnets Fe and FeSn, at 1.7 and 2.6 times the measured."}, "notes": ["BoltzTraP2 interpolated the bands from 810 irreducible k-points. The sums over the Fermi surface are at 300 K, without spin–orbit coupling. The plasma frequency is Drude's, unscreened. All electrons are taken to have one mean free path λ, which isn't calculated. Correlations that make electrons heavier are left out."], "structure": {"cell": {"a": 3.282, "b": 4.125, "c": 5.289, "beta": 103.26}, "sites": [["Zr", "2e", 0.1378, 0.25, 0.298], ["Cu", "2e", 0.4366, 0.25, 0.8559]], "relaxed_in": "r²SCAN", "starting_structure": "a calculated one from the Materials Project"}, "values": {"plasma_frequency_eV": 2.98, "rms_fermi_velocity_1e5_m_per_s": 2.64, "resistivity_times_mean_free_path_1e-16_ohm_m2": 15.6, "lowest_plasma_frequency_eV": 2.63, "highest_plasma_frequency_eV": 3.39, "resistivity_times_mean_free_path_along_best_axis_1e-16_ohm_m2": 12.1, "resistivity_times_mean_free_path_along_worst_axis_1e-16_ohm_m2": 19.9}, "ground_state": {"method": "r²SCAN", "program": "dft", "energy_above_hull_meV_per_atom": 30, "magnetic_order": "none"}, "notes_on_the_results": {"notes": ["The plasma frequency is 3.39 eV along b, 2.86 at 13° from c and 2.63 at 13° from the normal to the bc plane, with a root mean square of 2.98. On their own k-mesh, these sums have 0.85 states per eV and atom at the Fermi level.", "The resistivity times λ is 12.1 × 10⁻¹⁶ Ω m² along b, 16.8 at 7° from [10−1] and 19.9 at 21° from the normal to the bc plane, with a harmonic mean of 15.6.", "The remaining notes are on the crystal's structure and ground state.", "Another structure of this formula, one from the Materials Project in space group Cm, lies 8 meV per atom below the crystal."]}, "run_times": {"this_property": ["r²SCAN single point with band energies, 2 runs (4 atoms, 600 k-points): 16 s (bands at 312 k-points) and 19 s (bands at 320 k-points) on 4 vCPUs (AMD EPYC).", "r²SCAN single point with band energies (4 atoms, 600 k-points, bands at 810 k-points): 10 s on 16 vCPUs (AMD EPYC).", "BoltzTraP2, band interpolation and Boltzmann transport, 2 runs (4 atoms, 5 bands): 4 s (312 irreducible k-points) and 5 s (810 irreducible k-points) on 4 vCPUs (AMD EPYC).", "Together these used 5.6 vCPU-minutes."]}}